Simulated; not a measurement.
{"formula": "BeCN2", "space_group": "I-42d", "property": "point defect", "of": {"defect": "Mg on Be's site"}, "method": {"name": "HSE06 supercell at one k-point, with the atoms held where r²SCAN left them after a search in PBEsol, and corrected for its size", "program": "VASP 6.6.1, with our DFT code for the band gap and the permittivities, and pydefect 0.10.1 for the correction", "known_error": "This sort of defect wasn't checked systematically, but donors' levels deeper than 0.1 eV were 0.3 eV from measured ones on average, and anion vacancies' 0.5 eV."}, "notes": ["Charges from +2 to −4 were calculated, in a supercell of 128 atoms whose images lie 10.9 Å apart. There, at one mean-value k-point, away from Γ, VASP relaxed 24 defect structures with PBEsol, and then, with r²SCAN, the best at each charge that the defect held. A relaxation stops, often at its first step in the second functional, once it is predicted to gain under 4 meV more in the first or 8 meV in the second, and that gain is counted. One that runs out of steps may have up to 50 meV left. The size correction (after Kumagai and Oba) uses a static permittivity of 5.3 to 9.0 by axis.", "VASP then ran HSE06 on six of the defect's structures and on the perfect cell, with the atoms held. Those are the states that were stable in r²SCAN or might become so, and the hybrid hasn't tested any other charge. The valence-band top is the perfect cell's highest level, moved by r²SCAN's step from its k-point to the true top, and the gap of 5.8 eV is HSE06's by our DFT code.", "An electron that might trap itself beside it wasn't sought.", "The remaining notes are on the crystal's structure and ground state.", "The gap in r²SCAN is typically 20 to 30% too narrow, by our tests."], "caution": "Some of these results are doubtful; see the notes after them.", "structure": {"cell": {"a": 7.723, "c": 5.052}, "sites": [["Be", "8d", 0.0525, 0.25, 0.125], ["C", "8d", 0.5625, 0.25, 0.125], ["N", "16e", 0.0708, 0.6977, 0.3977]], "relaxed_in": "r²SCAN", "starting_structure": "a guess, made by putting other elements into another crystal's structure, and relaxing or resizing it with learned potentials"}, "values": {"stable_charges": null, "transition_levels": null}, "ground_state": {"method": "r²SCAN", "program": "our DFT code", "energy_above_hull_meV_per_atom": 61, "magnetic_order": "none"}, "notes_on_the_results": {"notes": ["Its levels in HSE06 aren't settled, since the study in r²SCAN, with self-interaction taken out, traps a hole on it, and the hybrid binds it less than that study does, and by under 0.6 eV if at all, on a structure from that study.", "Counting from the valence-band top, the study from r²SCAN's energies, in the same gap, has (+1/0) at 0.47 eV; (0/−2) at 4.54 eV; (−2/−4) at 4.99 eV. That study's energy at a charge of +1 isn't plain r²SCAN's, whose self-interaction tends to spread a carrier. The trapped hole's energy is taken from its orbital, as calculated in the same structure without that carrier. Not all of that study's levels are settled.", "These further numbers aren't settled. By HSE06's own states, at +1, 0, −1, −2, −3 and −4, (+1/0) lies 0.21 eV inside the valence band, (0/−2) lies 1.27 eV below the conduction-band bottom and (−2/−4) lies 0.86 eV below the conduction-band bottom.", "The remaining notes are on the crystal's structure and ground state.", "The crystal lies 61 meV per atom above another structure of this formula, one from our own calculations in space group Cmc2_1."]}, "run_times": {"this_property": ["Our DFT code, r²SCAN single point (16 atoms, 81 k-points): 6 s on 4 vCPUs (AMD EPYC).", "Our DFT code, HSE06 single point with band energies (16 atoms, 45 k-points, bands at 3 k-points): 34 s on 16 vCPUs (AMD EPYC).", "Our DFT code, r²SCAN single point with band energies (16 atoms, 6×6×6 k-mesh, bands at 4 k-points): 9 s on 4 vCPUs (AMD EPYC).", "Our DFT code, r²SCAN DFPT Γ-point phonons, permittivity and Born charges with their ground state (16 atoms, 81 k-points, further k-points of its own for the field's response): 21 s on 16 vCPUs (AMD EPYC).", "pydefect, finite-size charge corrections, 34 runs: 2 to 11 s each on 4 vCPUs (AMD EPYC), summing to 97 s.", "Its runs, timed or not, include those on the perfect crystal, and the semilocal search for the defect's structures."]}}